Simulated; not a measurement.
{"formula": "Ni5GeSb", "space_group": "P4/mmm", "property": "relaxed structure and formation energy", "method": {"name": "r²SCAN", "program": "dft", "known_error": "On alloys and other crystals with few anions or none in our tests, it missed measured formation enthalpies by 0.05 eV per atom and volumes by 1.5% on average. Its competing phases and elements may have used any of our builds. Put on one zero, their energies agreed within 0.13 meV per atom in nine of ten, but about one magnetic run in fifty ended in another state."}, "notes": ["The values with spin–orbit coupling rest on a further run, with no atom moved. All the others leave it out.", "The hull is built from a list of measured and predicted phases of these elements, in the same method. Most of those were relaxed by a learned potential and then loosely by DFT, which in a few left the potential's cell as it was.", "In our tests the cohesive energies of 22 transition metals missed by 0.4 eV per atom on average, and a compound carries its elements' errors in proportion.", "The states at the Fermi level are averaged over about 0.1 eV.", "A label such as Ni1 counts that element's sites, in the structure's order.", "The formation energy is relative to ferromagnetic fcc Ni, diamond Ge and rhombohedral Sb.", "Our list of phases has no other structure of this formula, so none was compared."], "values": {"formation_energy_eV_per_atom": -0.153, "energy_above_hull_meV_per_atom": 59, "cohesive_energy_eV_per_atom": 4.39, "band_gap_eV": 0.0, "states_at_fermi_level_per_eV_per_atom": 0.55, "unenhanced_sommerfeld_coefficient_mJ_per_K2_per_mol_of_atoms": 1.29, "density_g_per_cm3": 8.95, "volume_Å3_per_atom": 12.94, "magnetic_order": "none", "formation_energy_with_spin_orbit_eV_per_atom": -0.152, "band_gap_with_spin_orbit_eV": 0.0, "states_at_fermi_level_with_spin_orbit_per_eV_per_atom": 0.55, "dimensions_of_bonding": 3, "is_polar": false, "nearest_neighbours_Å": {"Ni–Ge": 2.47, "Ni–Ni": 2.47, "Ni–Sb": 2.54}, "neighbours": {"Ni1": "8 Ni at 2.47 Å and 4 Ge at 2.55 Å [cuboctahedron]", "Ni2": "6 Ni (2 at 2.47 and 4 at 2.55 Å), 2 Ge at 2.47 Å and 2 Sb at 2.54 Å", "Ge": "12 Ni (8 at 2.47 and 4 at 2.55 Å) [cuboctahedron]", "Sb": "8 Ni at 2.54 Å [distorted cube]"}, "shortest_distances_of_other_pairs_Å": {"Ge–Ge": 3.61, "Sb–Sb": 3.61}, "lowest_mixture_of_other_formulas": [{"formula": "Ni3Ge", "space_group": "Pm-3m", "share_of_atoms": 0.571, "formation_energy_eV_per_atom": -0.244, "structure_is_from": "the Materials Project"}, {"formula": "NiSb", "space_group": "P6_3/mmc", "share_of_atoms": 0.286, "formation_energy_eV_per_atom": -0.255, "structure_is_from": "the Materials Project"}, {"formula": "Ni", "share_of_atoms": 0.143}], "energy_above_that_mixture_meV_per_atom": 59}, "structure": {"cell": {"a": 3.612, "c": 6.943}, "sites": [["Ni", "1a", 0, 0, 0], ["Ni", "4i", 0, 0.5, 0.2419], ["Ge", "1c", 0.5, 0.5, 0], ["Sb", "1b", 0, 0, 0.5]], "relaxed_in": "r²SCAN", "before_relaxation": {"source": "a guess, made by putting other elements into a known structure and scaling its cell", "space_group": "P4/mmm", "cell": {"a": 3.78, "c": 6.545}, "sites": [["Ni", "1a", 0, 0, 0], ["Ni", "4i", 0, 0.5, 0.27], ["Ge", "1c", 0.5, 0.5, 0], ["Sb", "1b", 0, 0, 0.5]]}}, "notes_on_the_results": {"notes": ["DFT reaches this structure both by itself and after a learned potential has taken the relaxation's first steps. No distortion of lower symmetry was looked for, except any that an order of spins or orbitals brings, so the crystal may be unstable against one.", "No lower state came from starting with parallel or opposed spins."]}, "run_times": {"relaxation_and_ground_state": ["The learned potential PET-OMat, first guess at the structure, which DFT may not use (7 atoms): 11 s on 4 vCPUs (AMD EPYC).", "r²SCAN single point, 13 runs: from 8 s (7 atoms, 400 k-points, light settings) to 23 s (14 atoms, 196 k-points, spin-polarised, light settings) on 4 vCPUs (AMD EPYC), summing to 2.9 min.", "r²SCAN single point (14 atoms, 250 k-points, spin-polarised, light settings): 15 s on 16 vCPUs (AMD EPYC).", "r²SCAN relaxation, 3 runs (7 atoms): from 7 s (192 k-points, 2 steps) to 15 s (400 k-points, 6 steps) on 4 vCPUs (AMD EPYC), summing to 33 s.", "r²SCAN single point with band energies (7 atoms, 486 k-points, bands at 234 k-points): 18 s on 4 vCPUs (AMD EPYC).", "r²SCAN single point with density of states (7 atoms, 216 k-points, 1,728-point k-mesh for the density of states): 12 s on 4 vCPUs (AMD EPYC).", "r²SCAN+SOC single point with density of states (7 atoms, 216 k-points, 1,728-point k-mesh for the density of states): 16 s on 16 vCPUs (AMD EPYC).", "Together these used 25 vCPU-minutes."]}}